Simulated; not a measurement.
{"formula": "Ni4BP", "space_group": "C2/c", "property": "relaxed structure and formation energy", "method": {"name": "r²SCAN", "program": "dft", "known_error": "On alloys and other crystals with few anions or none in our tests, it missed measured formation enthalpies by 0.05 eV per atom and volumes by 1.5% on average. Its competing phases and elements may have used any of our builds. Put on one zero, their energies agreed within 0.13 meV per atom in nine of ten, but about one magnetic run in fifty ended in another state."}, "notes": ["A learned potential took the relaxation's first steps, and DFT finished it. No distortion of lower symmetry was looked for, except any that an order of spins or orbitals brings, so the crystal may be unstable against one.", "The hull is built from a list of measured and predicted phases of these elements, in the same method. Most of those were relaxed by a learned potential and then loosely by DFT, which in a few left the potential's cell as it was.", "In our tests the cohesive energies of 22 transition metals missed by 0.4 eV per atom on average, and a compound carries its elements' errors in proportion.", "The states at the Fermi level are averaged over about 0.1 eV.", "A label such as Ni1 counts that element's sites, in the structure's order."], "values": {"formation_energy_eV_per_atom": -0.354, "energy_above_hull_meV_per_atom": 72, "cohesive_energy_eV_per_atom": 5.05, "band_gap_eV": 0.0, "states_at_fermi_level_per_eV_per_atom": 0.49, "unenhanced_sommerfeld_coefficient_mJ_per_K2_per_mol_of_atoms": 1.16, "density_g_per_cm3": 7.8, "volume_Å3_per_atom": 9.82, "magnetic_order": "none", "dimensions_of_bonding": 3, "is_polar": false, "nearest_neighbours_Å": {"Ni–B": 2.08, "Ni–P": 2.23}, "neighbours": {"Ni1": "2 B at 2.08 and 2.10 Å, 2 P at 2.23 and 2.29 Å and 8 Ni at 2.49 to 2.63 Å", "Ni2": "2 B at 2.12 and 2.13 Å, 3 P (1 at 2.27, 1 at 2.32 and 1 at 2.72 Å) and 8 Ni at 2.48 to 2.63 Å", "B": "8 Ni at 2.08 to 2.13 Å and 2 B at 2.09 Å", "P": "10 Ni (8 at 2.23 to 2.32 and 2 at 2.72 Å)"}, "lowest_mixture_of_other_formulas": [{"formula": "Ni6BP2", "space_group": "P-62m", "share_of_atoms": 0.75, "formation_energy_eV_per_atom": -0.472, "structure_is_by_analogy": true}, {"formula": "Ni2B", "space_group": "I4/mcm", "share_of_atoms": 0.25, "formation_energy_eV_per_atom": -0.288, "structure_is_from": "the Materials Project"}], "energy_above_that_mixture_meV_per_atom": 72}, "structure": {"cell": {"a": 6.43, "b": 9.602, "c": 4.173, "beta": 113.86}, "sites": [["Ni", "8f", 0.1188, 0.1741, 0.0777], ["Ni", "8f", 0.2057, 0.4304, 0.3133], ["B", "4e", 0, 0.0001, 0.25], ["P", "4e", 0, 0.6352, 0.25]], "relaxed_in": "r²SCAN", "before_relaxation": {"source": "a calculated one from the Alexandria database", "space_group": "C2/c", "cell": {"a": 6.499, "b": 9.666, "c": 4.226, "beta": 114}, "sites": [["Ni", "8f", 0.1183, 0.1742, 0.0778], ["Ni", "8f", 0.2065, 0.4299, 0.3137], ["B", "4e", 0, 0.0003, 0.25], ["P", "4e", 0, 0.6346, 0.25]]}}, "notes_on_the_results": {"notes": ["Through its 2 P, Ni1 shares an edge with 1 Ni, and corners with 16 Ni (Ni–P–Ni 60 to 161°). Through its 3 P, Ni2 shares a face with 1 Ni, edges with 4 Ni, and corners with 16 Ni (Ni–P–Ni 60 to 153°). That count leaves out B.", "The formation energy is relative to ferromagnetic fcc Ni, α-rhombohedral B and black P (measured enthalpies usually start from red P or else from white P, which lies higher).", "Another structure of this formula, one from Alexandria in space group P4/mmm, lies 14 meV per atom below the crystal. That structure has a formation energy of −0.368 eV per atom and 10.5 Å³ per atom, and is listed with 6 atoms in its primitive cell. On its own mesh of k-points, that structure's gap is zero in r²SCAN.", "No lower state came from starting with parallel spins."]}, "run_times": {"relaxation_and_ground_state": ["The learned potential PET-OMat, first guess at the structure, which DFT may not use (12 atoms): 10 s on 4 vCPUs (AMD EPYC).", "r²SCAN single point, 2 runs (12 atoms): 9 s (80 k-points, spin-polarised) and 16 s (324 k-points, light settings) on 4 vCPUs.", "r²SCAN single point, 3 runs (12 atoms): from 7 s (324 k-points, spin-polarised, light settings) to 15 s (768 k-points) on 16 vCPUs (Intel Xeon), summing to 33 s.", "r²SCAN relaxation (12 atoms, 360 k-points, 6 steps): 16 s on 16 vCPUs (Intel Xeon).", "r²SCAN single point with band energies (12 atoms, 352 k-points, bands at 564 k-points): 24 s on 16 vCPUs (Intel Xeon).", "Together these used 22 vCPU-minutes."]}}